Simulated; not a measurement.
{"formula": "Na2SrPuF8", "space_group": "I-4m2", "property": "electric field gradients and quadrupole couplings", "method": {"name": "r²SCAN+U (U = 1 eV on Pu)", "program": "dft", "known_error": "In our tests on 74 crystals, none a known magnet or with a U, 83 quadrupole couplings lay typically 10% from the measured ones, but small ones can be far off, and in four salts with nearly degenerate d orbitals Fe's Mössbauer splittings were mostly 1.6 to 3 times too large."}, "notes": ["The gradients are for atoms at rest. Vzz is the tensor's principal value of largest size. A coupling is the size of eQVzz/h, for the isotope's tabulated quadrupole moment Q (Stone, IAEA, INDC(NDS)-0833, 2021). A site's number counts its element's sites in the structure's order.", "Spin–orbit coupling is left out, which can move the gradients at and beside Pu. In our tests it moved some heavy elements' by next to nothing, and Bi's in Bi₂Se₃ by over half.", "The remaining notes are on the crystal's structure and ground state.", "r²SCAN+U can choose the wrong magnetic order, or give one to a crystal that really has none."], "caution": "Some of these results are doubtful; see the notes after them.", "structure": {"cell": {"a": 5.538, "c": 11.162}, "sites": [["Na", "2a", 0, 0, 0], ["Na", "2c", 0, 0.5, 0.25], ["Sr", "2b", 0, 0, 0.5], ["Pu", "2d", 0, 0.5, 0.75], ["F", "16j", 0.2348, 0.2621, 0.8677]], "relaxed_in": "r²SCAN+U (U = 1 eV on Pu)", "starting_structure": "a calculated one from the Alexandria database"}, "values": {"sites": {"Na1": {"Vzz_1e21_V_per_m2": -0.31, "asymmetry": 0.81, "Vzz_axis": "along c", "isotope": "23Na", "quadrupole_coupling_size_MHz": 0.773, "highest_NQR_line_MHz": 0.426}, "Na2": {"Vzz_1e21_V_per_m2": 0.35, "asymmetry": 0.07, "Vzz_axis": "at 76° to its shortest bond (to F)", "isotope": "23Na", "quadrupole_coupling_size_MHz": 0.892, "highest_NQR_line_MHz": 0.447}, "Sr": {"Vzz_1e21_V_per_m2": -1.84, "asymmetry": 0.49, "isotope": "87Sr", "quadrupole_coupling_size_MHz": 13.5, "highest_NQR_line_MHz": 2.21}, "Pu": {"Vzz_1e21_V_per_m2": null}, "F": {"Vzz_1e21_V_per_m2": 4.77, "asymmetry": 0.09}}}, "ground_state": {"method": "r²SCAN+U", "program": "dft", "energy_above_hull_meV_per_atom": 1, "magnetic_order": "ferromagnetic", "kind_of_order_is_decided_in_this_method": false}, "notes_on_the_results": {"notes": ["In 10²¹ V/m², Vzz comes out as +8.93 (asymmetry 0.12) at Pu. That isn't given as a value, since the f shell may be partly filled, and this calculation can't be relied on for which of its orbitals are filled.", "The gradients are those of the magnetic state, whose order, uneven filling of the orbitals or slight distortion can give a site a gradient or an asymmetry that the structure's symmetry forbids. Where it makes a site's atoms differ, the largest is given. Vzz runs from +2.65 to +4.77 at F. An NQR line leaves out the hyperfine field of that order, which would split it.", "Where the asymmetry is near 1, Vzz's sign and axis say little.", "The remaining notes are on the crystal's structure and ground state.", "The ground state's moments on plutonium are the spins alone, without the orbital moments that spin–orbit coupling brings. The real moments on plutonium, and their order, may be quite different, or they may vanish.", "The magnetic order is undecided, since the lowest states are too close to rank with confidence.", "An order of the f orbitals shifts atoms by up to 0.03 Å, which is averaged out in the structure that is given.", "The electrons with a U may settle in several states, and this is the lowest that a search found in this cell."]}, "run_times": {"this_property": ["r²SCAN+U single point with electric field gradients (12 atoms, 240 k-points, spin-polarised): 46 s on 16 vCPUs (Intel Xeon)."]}}